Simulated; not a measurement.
{"formula": "LiH", "space_group": "Fm-3m", "property": "point defect", "of": {"defect": "Cd on Li's site"}, "method": {"name": "HSE06 supercell at one k-point, with the atoms held where r²SCAN left them after a search in PBEsol, and corrected for its size", "program": "VASP 6.6.1, with our DFT code for the band gap and the permittivities, and pydefect 0.10.1 for the correction"}, "notes": ["Charges from +1 to −1 were calculated, in a supercell of 96 atoms whose images lie 9.8 Å apart. There, at one mean-value k-point, away from Γ, VASP relaxed ten defect structures with PBEsol, and then, with r²SCAN, the best at each charge that the defect held. A relaxation stops, often at its first step in the second functional, once it is predicted to gain under 4 meV more in the first or 8 meV in the second, and that gain is counted. One that runs out of steps may have up to 50 meV left. The size correction (after Kumagai and Oba) uses a static permittivity of 13.4.", "Only the nearest neighbours are listed, so longer bonds may be left out.", "The remaining notes are on the crystal's structure and ground state.", "The gap in r²SCAN is typically 20 to 30% too narrow, by our tests."], "caution": "Some of these results are doubtful; see the notes after them.", "structure": {"cell": {"a": 4.005}, "sites": [["Li", "4a", 0, 0, 0], ["H", "4b", 0.5, 0.5, 0.5]], "relaxed_in": "r²SCAN", "starting_structure": "a measured one, of the deuterated compound, from the Crystallography Open Database"}, "values": {"host_band_gap_eV": 3.97, "stable_charges": null, "transition_levels": [{"charges": "+1/-1", "above_valence_band_eV": null, "below_conduction_band_eV": null}]}, "ground_state": {"method": "r²SCAN", "program": "our DFT code", "energy_above_hull_meV_per_atom": 0, "magnetic_order": "none"}, "notes_on_the_results": {"notes": ["VASP then ran HSE06 on three of the defect's structures and on the perfect cell, with the atoms held. Those are the states that were stable in r²SCAN or might become so, and the hybrid hasn't tested any other charge. The valence-band top is the perfect cell's highest level, moved by r²SCAN's step from its k-point to the true top, and the gap of 4.0 eV is HSE06's by our DFT code.", "As the Fermi level rises through the gap, the defect's charge seems to go from +1 to −1. (+1/−1) isn't settled: at a charge of 0, the study in r²SCAN, with self-interaction taken out, traps its electron, and the hybrid binds it less than that study does, and by under 0.6 eV if at all, on a structure from that study. Whatever that state's energy, the charges +1 and −1 cross 3.81 eV above the valence-band top and 0.16 eV below the conduction-band bottom, so the donor level is at least that deep. The charge of −1 may not be stable at all, since the state at a charge of 0 may lie lower.", "Counting from the valence-band top, the study from r²SCAN's energies, in the same gap, has (+1/0) at 3.27 eV. That study's energy at a charge of 0 isn't plain r²SCAN's, whose self-interaction tends to spread a carrier. The trapped electron's energy is taken from its orbital, as calculated in the same structure without that carrier. Not all of that study's levels are settled.", "At a charge of +1, it has 6 H at 2.01 Å, where Li had 6 H at 2.00 Å. At a charge of −1, it has 6 H at 2.19 to 2.59 Å, where Li had 6 H at 2.00 Å, and one H atom has moved 0.7 Å away from the defect's site.", "With self-interaction taken out, the study in r²SCAN traps an electron 0.70 eV from the conduction-band bottom, at a charge of 0. Methods can differ by half an eV or more on such a carrier, even on one structure.", "These further numbers aren't settled. A state at a charge of 0 isn't counted, since a carrier is bound less than in r²SCAN with its self-interaction taken out. If it is counted, then by HSE06's own states, at +1, 0 and −1, the metastable (+1/0) lies 0.05 eV below the conduction-band bottom.", "No starting structure put a second electron into the first one's distortion, so a state with two may lie lower than any here, which would deepen its level or add one.", "HSE06 often makes so wide a gap too narrow, by a few tenths of an eV or, in the widest, by over 2 eV, so levels may lie further from one edge or both than is given, and one just inside the true gap may be missed.", "The remaining notes are on the crystal's structure and ground state.", "Its volume ends 5% smaller than in the measured structure from which it began, which is beyond the usual error."], "on_the_method": {"known_error": "Twenty donors' levels were 0.13 eV from measured ones on average, but the eight deeper than 0.1 eV were 0.3 off and the worst 1.2."}}, "run_times": {"this_property": ["Our DFT code, r²SCAN single point (2 atoms, 8×8×8 k-mesh): 3 s on 4 vCPUs (Intel Xeon).", "Our DFT code, HSE06 single point with band energies (2 atoms, 7×7×7 k-mesh, bands at 1 k-point): 3 s on 16 vCPUs (Intel Xeon).", "Our DFT code, r²SCAN single point with band energies (2 atoms, 10×10×10 k-mesh, bands at 4 k-points): 3 s on 4 vCPUs (Intel Xeon).", "Our DFT code, r²SCAN DFPT Γ-point phonons, permittivity and Born charges with their ground state (2 atoms, 8×8×8 k-mesh, 12×12×12 k-mesh for the density and further k-points of its own for the field's response): 8 s on 4 vCPUs (Intel Xeon).", "pydefect, finite-size charge corrections, 14 runs: 2 to 3 s each on 4 vCPUs (Intel Xeon), summing to 30 s.", "Its runs, timed or not, include those on the perfect crystal, and the semilocal search for the defect's structures."]}}